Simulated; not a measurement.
{"formula": "Lu2(CN2)3", "space_group": "R-3c", "property": "electric field gradients and quadrupole couplings", "method": {"name": "r²SCAN", "program": "dft", "known_error": "In our tests on 74 crystals, 83 quadrupole couplings of various elements lay typically 10% from the measured ones, and within 25% four times in five, though small ones can be far off."}, "notes": ["The gradients are for atoms at rest. Vzz is the tensor's principal value of largest size. A coupling is the size of eQVzz/h, for the isotope's tabulated quadrupole moment Q (Stone, IAEA, INDC(NDS)-0833, 2021).", "Spin–orbit coupling is left out, which can move the gradients at and beside Lu. In our tests it moved some heavy elements' by next to nothing, and Bi's in Bi₂Se₃ by over half.", "The remaining notes are on the crystal's structure and ground state.", "The gap in r²SCAN is typically 20 to 30% too narrow, by our tests."], "values": {"sites": {"Lu": {"Vzz_1e21_V_per_m2": -2.2, "asymmetry": 0.0, "isotope": "175Lu", "quadrupole_coupling_size_MHz": 186, "highest_NQR_line_MHz": 39.8}, "C": {"Vzz_1e21_V_per_m2": -4.22, "asymmetry": 0.15}, "N": {"Vzz_1e21_V_per_m2": 1.66, "asymmetry": 0.49, "Vzz_axis": "towards a neighbouring C", "isotope": "14N", "quadrupole_coupling_size_MHz": 0.82, "highest_NQR_line_MHz": 0.716}}}, "structure": {"cell": {"a": 6.269, "c": 29.46}, "sites": [["Lu", "12c", 0, 0, 0.1641], ["C", "18e", 0.2965, 0, 0.25], ["N", "36f", 0.0042, 0.4099, 0.9559]], "relaxed_in": "r²SCAN", "starting_structure": "a measured one from the Crystallography Open Database"}, "ground_state": {"method": "r²SCAN", "program": "dft", "energy_above_hull_meV_per_atom": 0, "magnetic_order": "none"}, "notes_on_the_results": {"notes": ["By Löwdin's projections, N's p orbital along the axis of Vzz holds 1.33 electrons, and the two across it 1.41 each on average. These counts move charge from anions to cations, so they compare only between sites with like neighbours, and to about 0.03 electron. In our tests an imbalance of under 0.2 electron followed the gradient poorly."]}, "run_times": {"this_property": ["r²SCAN single point with electric field gradients (22 atoms, 108 k-points): 12 s on 4 vCPUs (AMD EPYC).", "r²SCAN single point (22 atoms, 108 k-points): 22 s on 4 vCPUs (AMD EPYC).", "Together these used 2.3 vCPU-minutes."]}}